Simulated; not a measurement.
{"formula": "CsH2PO4", "space_group": "P2_1/m", "property": "sound speeds, the Debye temperature, and rough estimates of the thermal conductivity", "method": {"name": "Christoffel's equation for sound, starting from the crystal as relaxed in PBEsol", "program": "dft", "run_in": "PBEsol", "by_quantity": ["Debye temperature, longitudinal speed of sound, transverse speed of sound: PBEsol, from the elastic constants"], "in_general": "The elastic constants, from strained cells in the ground state's own method, give the speeds and the Debye temperature. Cahill's model gives the conductivity of a glass, and Slack's formula a rough one for the crystal, with no scattering calculated and the anharmonicity guessed from Poisson's ratio. In our test on 51 measured crystals, with r²SCAN's elastic constants, Slack's was typically off by a factor of 2.6, either way. The ground state's own program gives the stresses. Our own scripts fit the elastic constants to them, and apply the published formulas.", "caveats": ["In the real crystal, the H of each of the shortest hydrogen bonds lies in one of two places at random. Here it lies midway between them."]}, "caution": "Some of these results are doubtful; see the notes after them.", "structure": {"cell": {"a": 4.891, "b": 6.271, "c": 8.06, "beta": 110.49}, "sites": [["Cs", "2e", 0.4546, 0.25, 0.7326], ["H", "2a", 0, 0, 0], ["H", "2e", 0.6723, 0.25, 0.3461], ["P", "2e", 0.0346, 0.25, 0.2331], ["O", "2e", 0.3626, 0.25, 0.3269], ["O", "2e", 0.8974, 0.25, 0.3838], ["O", "4f", 0.08, 0.5464, 0.8796]], "relaxed_in": "PBEsol", "starting_structure": "a calculated one from the Materials Project"}, "values": {"longitudinal_sound_speed_of_a_polycrystal_in_km/s": 3.39, "shear_sound_speed_of_a_polycrystal_in_km/s": 1.77, "Debye_mean_of_the_sound_speeds_in_km/s": 1.82, "highest_sound_speed_in_any_direction_in_km/s": 5.64, "lowest_sound_speed_in_any_direction_in_km/s": 1.24, "acoustic_impedance_of_a_polycrystal_in_MRayl": 11.2, "Debye_temperature_from_the_elastic_constants_in_K": 223, "least_lattice_thermal_conductivity_at_300_K_by_Cahill's_model_in_W/(m_K)": 0.62, "lattice_thermal_conductivity_at_300_K_by_Slack's_formula_in_W/(m_K)": 0.4}, "notes_on_the_results": {"notes": ["Sound, from the elastic constants by the DFT code's PBEsol: in a polycrystal 3.39 km/s lengthwise and 1.77 in shear, from a bulk modulus of 24.1 GPa, a shear modulus of 10.4 GPa and a density of 3.30 g/cm³. Its acoustic impedance is 11.2 MRayl.", "The three waves' speeds in km/s are 5.64, 1.36 and 1.30 along a; 3.05, 1.75 and 1.24 along b; 2.93, 2.13 and 1.74 along c. Over all directions they range from 1.24 to 5.64.", "Debye temperature: 223 K, from a mean speed of 1.82 km/s, which is over the single crystal's directions and weights the slowest waves most.", "Cahill's model gives 0.62 W/(m K) at 300 K for the conductivity that its lattice would have as a glass, which is roughly the least that it could have.", "Slack's formula gives 0.36 W/(m K) at 300 K, for 16 atoms in the primitive cell and a Grüneisen parameter of 1.85, which is only guessed from Poisson's ratio, 0.31. No scattering of phonons was calculated. That is under the value for a glass, so one of the two estimates has failed here."]}, "run_times": {"this_calculation": ["PBEsol relaxation in a fixed cell for the elastic constants, 9 runs (16 atoms, 90 k-points): from 7 s (7 steps) to 28 s (8 steps) on 16 vCPUs, summing to 2.2 min."]}}